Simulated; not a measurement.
{"formula": "Mg5In6", "space_group": "P-1", "property": "orbital make-up of the electronic states", "method": {"name": "r²SCAN, with Löwdin's projections of the states", "program": "our DFT code", "known_error": "In our tests on 61 crystals, our DFT code and VASP agreed within 0.05 eV on a centre and 1 point on a share nine times in ten, but another choice of orbitals often changes a share by 10 to 60% of itself, and typically moves a centre by 0.1 eV, or by 0.3 for an early metal's d and 0.7 for a metal's p."}, "notes": ["Our DFT code projects the states on free atoms' orbitals, made orthogonal by Löwdin's method, and our own script averages over energy, so counts and shares are approximate.", "A shell's centre is the mean energy of the middle 80% of its filled states, over all its element's atoms, and its marks are the means around their 10% and 90% points. Its count includes its share of the bonds, so a formally empty shell has one too.", "Energies are from the Fermi level, and states are counted down to −17 eV. A shell may have gaps between its marks, so its centre is a mean and needn't be a level. Weight in a distant band can pull a mark far out, and the centre too.", "Densities of states are of both spins, and are converged to about 5%, except beside narrow peaks and in dips. Those at the Fermi level are averaged over about 0.1 eV, so beside a steep edge they take in its tail.", "The rest of the states lies in shells that aren't named, such as most elements' outer s, or in no orbital, as between the atoms. Most metals' empty p shells aren't projected on, so their neighbours' counts and shares take in part of that weight.", "These states are calculated without spin–orbit coupling, which would split In 5p.", "The remaining notes are on the crystal's structure and ground state.", "The crystal's structure is within 0.1 Å of space group C2/m."], "values": {"filled_shells": {"In 5s": {"electrons_per_atom": 1.4, "centre_eV": -5.38, "lower_mark_eV": -8.3, "upper_mark_eV": -1.5}, "In 5p": {"electrons_per_atom": 2.6, "centre_eV": -2.9, "lower_mark_eV": -6.8, "upper_mark_eV": -0.6}}, "states_at_the_fermi_level_per_eV_per_atom": 0.38, "mean_states_per_eV_per_atom_in_ranges_from_the_fermi_level": {"−1.5 to 0 eV": 0.39, "−0.3 to 0 eV": 0.36, "0 to 0.3 eV": 0.4, "0 to 1.5 eV": 0.39}, "shares_at_the_fermi_level_percent": {"In 5p": 66, "In 5s": 14, "the rest": 20}, "states_at_the_fermi_level_per_eV_per_atom_of_its_element": {"In 5s": 0.097, "In 5p": 0.46}}, "structure": {"cell": {"a": 5.42, "b": 6.35, "c": 8.278, "alpha": 112.37, "beta": 91.09, "gamma": 89.9}, "sites": [["Mg", "1a", 0, 0, 0], ["Mg", "2i", 0.3213, 0.3369, 0.674], ["Mg", "2i", 0.3337, 0.8331, 0.6667], ["In", "2i", 0.1681, 0.4184, 0.3291], ["In", "2i", 0.1685, 0.9113, 0.3294], ["In", "2i", 0.5005, 0.745, 1]], "relaxed_in": "r²SCAN", "starting_structure": "a calculated one from the Alexandria database"}, "ground_state": {"method": "r²SCAN", "program": "our DFT code", "energy_above_hull_meV_per_atom": 22, "magnetic_order": "none"}, "notes_on_the_results": {"notes": ["Within 1.5 eV of the Fermi level the density of states, per eV and atom and averaged over about 0.1 eV, is highest (0.42) at −1.10 eV. Within 1.5 eV of the Fermi level it is lowest (0.35) at +0.65 eV."]}, "run_times": {"this_property": ["Our DFT code, r²SCAN single point with density of states (11 atoms, 210 k-points, 1,188-point k-mesh for the density of states): 54 s on 16 vCPUs (AMD EPYC)."]}}